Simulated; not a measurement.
{"formula": "V2Rh6Ir", "space_group": "C2/m", "property": "relaxed structure and formation energy", "method": {"name": "r²SCAN", "program": "dft", "known_error": "On alloys and other crystals with few anions or none in our tests, it missed measured formation enthalpies by 0.05 eV per atom and volumes by 1.5% on average. Its competing phases and elements may have used any of our builds. Put on one zero, their energies agreed within 0.13 meV per atom in nine of ten, but about one magnetic run in fifty ended in another state."}, "notes": ["A learned potential took the relaxation's first steps, and DFT finished it. No distortion of lower symmetry was looked for, except any that an order of spins or orbitals brings, so the crystal may be unstable against one.", "The values with spin–orbit coupling rest on a further run, with no atom moved. All the others leave it out.", "The hull is built from a list of measured and predicted phases of these elements, in the same method. Most of those were relaxed by a learned potential and then loosely by DFT, which in a few left the potential's cell as it was.", "In our tests the cohesive energies of 22 transition metals missed by 0.4 eV per atom on average, and a compound carries its elements' errors in proportion.", "The states at the Fermi level are averaged over about 0.1 eV.", "A label such as Rh1 counts that element's sites, in the structure's order.", "The formation energy is relative to bcc V, fcc Rh and fcc Ir.", "Our list of phases has no other structure of this formula, so none was compared."], "structure": {"cell": {"a": 11.39, "b": 3.744, "c": 6.052, "beta": 108.15}, "sites": [["V", "4i", 0.4424, 0, 0.6768], ["Rh", "4i", 0.1067, 0, 0.6619], ["Rh", "4i", 0.216, 0, 0.3348], ["Rh", "4i", 0.3356, 0, 0.9962], ["Ir", "2a", 0, 0, 0]], "relaxed_in": "r²SCAN", "before_relaxation": {"source": "a calculated one from the Alexandria database", "space_group": "C2/m", "cell": {"a": 11.488, "b": 3.788, "c": 6.101, "beta": 108.18}, "sites": [["V", "4i", 0.4428, 0, 0.6763], ["Rh", "4i", 0.1069, 0, 0.6618], ["Rh", "4i", 0.2164, 0, 0.3349], ["Rh", "4i", 0.3361, 0, 0.9965], ["Ir", "2a", 0, 0, 0]]}}, "values": {"formation_energy_eV_per_atom": -0.321, "energy_above_hull_meV_per_atom": 78, "cohesive_energy_eV_per_atom": 5.78, "band_gap_eV": 0.0, "states_at_fermi_level_per_eV_per_atom": 0.99, "unenhanced_sommerfeld_coefficient_mJ_per_K2_per_mol_of_atoms": 2.32, "density_g_per_cm3": 12.34, "volume_Å3_per_atom": 13.62, "magnetic_order": "none", "formation_energy_with_spin_orbit_eV_per_atom": -0.322, "band_gap_with_spin_orbit_eV": 0.0, "states_at_fermi_level_with_spin_orbit_per_eV_per_atom": 0.98, "dimensions_of_bonding": 3, "is_polar": false, "nearest_neighbours_Å": {"V–Rh": 2.58, "Rh–Rh": 2.6, "V–Ir": 2.64}, "neighbours": {"V": "9 Rh at 2.58 to 2.76 Å, 2 Ir at 2.64 Å and 1 V at 2.84 Å [cuboctahedron]", "Rh1": "7 Rh at 2.60 to 2.76 Å, 4 V (2 at 2.67 and 2 at 2.70 Å) and 1 Ir at 2.69 Å [cuboctahedron]", "Rh2": "3 V (2 at 2.59 and 1 at 2.76 Å), 8 Rh at 2.65 to 2.79 Å and 1 Ir at 2.66 Å [cuboctahedron]", "Rh3": "2 V at 2.58 and 2.68 Å, 2 Ir at 2.64 Å and 8 Rh at 2.67 to 2.79 Å [cuboctahedron]", "Ir": "4 V at 2.64 Å and 8 Rh (4 at 2.64, 2 at 2.66 and 2 at 2.69 Å) [cuboctahedron]"}, "shortest_distances_of_other_pairs_Å": {"Ir–Ir": 3.74}, "lowest_mixture_of_other_formulas": [{"formula": "VRh3", "space_group": "P6_3/mmc", "share_of_atoms": 0.518, "formation_energy_eV_per_atom": -0.424, "structure_is_from": "the Materials Project"}, {"formula": "VRh5", "space_group": "Cmmm", "share_of_atoms": 0.333, "formation_energy_eV_per_atom": -0.291, "structure_is_from": "OQMD"}, {"formula": "VIr3", "space_group": "P6_3/mmc", "share_of_atoms": 0.148, "formation_energy_eV_per_atom": -0.554, "structure_is_from": "the Materials Project"}], "energy_above_that_mixture_meV_per_atom": 78}, "notes_on_the_results": {"notes": ["The VRh₃ in the mixture lies 9 meV per atom below a measured form, which is in space group Pm-3m (COD 1523066).", "The VIr₃ in the mixture lies 19 meV per atom below a measured form, which is in space group Pm-3m (COD 1538096).", "No lower state came from starting with parallel or opposed spins."]}, "run_times": {"relaxation_and_ground_state": ["The learned potential PET-OMat, first guess at the structure, which DFT may not use (9 atoms): 8 s on 4 vCPUs (AMD EPYC).", "r²SCAN single point, 3 runs (9 atoms): from 12 s (270 k-points, light settings) to 27 s (72 k-points, spin-polarised) on 4 vCPUs (Intel Xeon), summing to 55 s.", "r²SCAN single point, 17 runs: from 10 s (9 atoms, 270 k-points, spin-polarised, light settings) to 59 s (18 atoms, 144 k-points, spin-polarised, light settings) on 16 vCPUs (Intel Xeon), summing to 6.6 min.", "r²SCAN relaxation (9 atoms, 360 k-points, 6 steps): 13 s on 16 vCPUs (Intel Xeon).", "r²SCAN single point with band energies (9 atoms, 392 k-points, bands at 465 k-points): 23 s on 16 vCPUs (Intel Xeon).", "r²SCAN single point with density of states (9 atoms, 240 k-points, 1,920-point k-mesh for the density of states): 12 s on 16 vCPUs (Intel Xeon).", "r²SCAN+SOC single point with density of states (9 atoms, 240 k-points, 1,920-point k-mesh for the density of states): 94 s on 16 vCPUs (Intel Xeon).", "Together these used 2.5 vCPU-hours."]}}